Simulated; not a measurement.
{"formula": "C13H12O3", "space_group": "P2_1", "property": "spin–orbit splittings at the band edges", "method": {"name": "r²SCAN with spin–orbit coupling", "program": "dft", "known_error": "In our tests on 11 semiconductors with no atom heavier than tellurium, r²SCAN's split-off energies were typically 5% under the measured ones (in Carrier and Wei, arXiv:cond-mat/0403409), while its gaps are usually too narrow, and its spin splittings have had only one test against measurement (Sakano et al., arXiv:1205.3005)."}, "notes": ["The bands, and so the gap, were made self-consistent with spin–orbit coupling, with no atom moved.", "Coordinates of k are in the reciprocal axes of the conventional cell.", "The remaining notes are on the crystal's structure and ground state.", "In a crystal of molecules, the gap in r²SCAN+rVV10 was typically 35 to 45% narrower than by G₀W₀ in our tests."], "structure": {"cell": {"a": 6.455, "b": 10.899, "c": 7.872, "beta": 110.5}, "sites": [["C", "2a", 0.0196, 0, 0.0625], ["C", "2a", 0.1641, 0.9975, 0.2323], ["C", "2a", 0.1791, 0.3895, 0.5025], ["C", "2a", 0.2015, 0.5538, 0.9914], ["C", "2a", 0.2474, 0.6536, 0.898], ["C", "2a", 0.2498, 0.5174, 0.5224], ["C", "2a", 0.3278, 0.2987, 0.5409], ["C", "2a", 0.3732, 0.5067, 0.1408], ["C", "2a", 0.3704, 0.1525, 0.905], ["C", "2a", 0.3918, 0.9478, 0.2822], ["C", "2a", 0.4145, 0.0546, 0.8091], ["C", "2a", 0.4287, 0.8248, 0.3799], ["C", "2a", 0.4593, 0.702, 0.9488], ["H", "2a", 0.0025, 0.3741, 0.4436], ["H", "2a", 0.0659, 0.9593, 0.9546], ["H", "2a", 0.1193, 0.0327, 0.3439], ["H", "2a", 0.1148, 0.6936, 0.7854], ["H", "2a", 0.2046, 0.1901, 0.8644], ["H", "2a", 0.2772, 0.2042, 0.5088], ["H", "2a", 0.2638, 0.7433, 0.511], ["H", "2a", 0.2839, 0.0159, 0.6942], ["H", "2a", 0.3408, 0.4306, 0.2166], ["H", "2a", 0.3478, 0.7553, 0.2773], ["H", "2a", 0.439, 0.9379, 0.162], ["H", "2a", 0.4908, 0.7781, 0.8728], ["O", "2a", 0.1227, 0.603, 0.4585], ["O", "2a", 0.3385, 0.823, 0.5205], ["O", "2a", 0.4641, 0.5426, 0.604]], "relaxed_in": "r²SCAN+rVV10", "starting_structure": "a measured one from the Crystallography Open Database"}, "values": {"r²SCAN_gap_without_the_coupling_eV": 2.97, "r²SCAN_gap_with_the_coupling_eV": 2.97, "valence_top_at": "Γ", "conduction_bottom_at": "near k = (0.37, 0, −0.37)", "valence_spin_splitting_meV": 0, "valence_spin_splitting_coefficient_α_eV_Å": "under 0.05", "conduction_spin_splitting_meV": 0, "conduction_spin_splitting_coefficient_α_eV_Å": "under 0.05"}, "ground_state": {"method": "r²SCAN+rVV10", "program": "dft", "energy_above_hull_meV_per_atom": 227, "magnetic_order": "none"}, "notes_on_the_results": {"notes": ["Without the coupling, neither edge is a threefold level that lies clear of the other bands, so no split-off energy is given.", "Spins at the valence edge: the band's two branches lie within 1 meV of each other. Near Γ they have no splitting that is linear in k, or one with a coefficient under 0.05 eV Å.", "Spins at the conduction edge: the band's two branches lie within 1 meV of each other. Near the zone-boundary point k = (0.5, 0, −0.5) they have no splitting that is linear in k, or one with a coefficient under 0.05 eV Å."]}, "run_times": {"this_property": ["r²SCAN single point, 2 runs (56 atoms): 10 s (20 k-points) and 22 s (90 k-points) on 16 vCPUs (AMD EPYC).", "r²SCAN single point with band energies, 4 runs (56 atoms, 20 k-points): from 14 s (bands at 11 k-points) to 30 s (bands at 73 k-points) on 16 vCPUs (AMD EPYC), summing to 82 s.", "r²SCAN+SOC single point with band energies (56 atoms, 20 k-points, with a search for the band edges over many further k-points): 2.0 min on 16 vCPUs (AMD EPYC).", "Together these used 63 vCPU-minutes."]}}